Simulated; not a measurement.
{"formula": "V3Zn4", "space_group": "P2_1/m", "property": "plasma frequency and Fermi velocity", "method": {"name": "r²SCAN", "program": "The DFT code and BoltzTraP2 26.3.1", "known_error": "In our tests on 28 metals, its plasma frequencies missed the measured ones by 13% in the median and were mostly too high, most of all in the magnets Fe and FeSn, at 1.7 and 2.6 times the measured."}, "notes": ["BoltzTraP2 interpolated the bands from 2162 irreducible k-points. The sums over the Fermi surface are at 300 K, without spin–orbit coupling. The plasma frequency is Drude's, unscreened. All electrons are taken to have one mean free path λ, which isn't calculated. Correlations that make electrons heavier are left out.", "These are the figures of the magnetic order that is given, and can change much with that order.", "The remaining notes are on the crystal's structure and ground state.", "r²SCAN can give a metal moments that are too large, or that the real one lacks, and can choose the wrong order."], "structure": {"cell": {"a": 6.572, "b": 4.102, "c": 7.626, "beta": 109.04}, "sites": [["V", "2e", -0.0001, 0.25, 0.2253], ["V", "2e", 0.1481, 0.25, 0.9614], ["V", "2e", 0.7389, 0.25, 0.8413], ["Zn", "2e", 0.2829, 0.25, 0.665], ["Zn", "2e", 0.4304, 0.25, 0.3941], ["Zn", "2e", 0.5732, 0.25, 0.1178], ["Zn", "2e", 0.8722, 0.25, 0.5424]], "relaxed_in": "r²SCAN", "starting_structure": "a calculated one from the Open Quantum Materials Database"}, "values": {"plasma_frequency_eV": 2.55, "rms_fermi_velocity_1e5_m_per_s": 2.9, "resistivity_times_mean_free_path_1e-16_ohm_m2": 23.6, "lowest_plasma_frequency_eV": 2.02, "highest_plasma_frequency_eV": 3.08, "resistivity_times_mean_free_path_along_best_axis_1e-16_ohm_m2": 16.2, "resistivity_times_mean_free_path_along_worst_axis_1e-16_ohm_m2": 35.9, "spin_polarisation_of_current_percent": 8}, "ground_state": {"method": "r²SCAN", "program": "dft", "energy_above_hull_meV_per_atom": 93, "magnetic_order": "ferrimagnetic", "kind_of_order_is_decided_in_this_method": false}, "notes_on_the_results": {"notes": ["The plasma frequency is 3.08 eV along b, 2.43 at 10° from [10−1] and 2.02 at 19° from [101], with a root mean square of 2.55.", "The resistivity times λ is 16.2 × 10⁻¹⁶ Ω m² along b, 26.8 at 8° from [10−1] and 35.9 at 17° from [101], with a harmonic mean of 23.6.", "The mean plasma frequency is 1.87 eV for the majority spin and 1.73 eV for the minority spin, which add in squares. In these sums the two spins have 0.23 and 0.18 states per eV and atom, with root-mean-square velocities of 2.86 and 2.95 × 10⁵ m/s. With one relaxation time, the current's spin polarisation is 8%, in favour of the majority spin."]}, "run_times": {"this_property": ["r²SCAN single point with band energies, 9 runs (14 atoms, 480 k-points, spin-polarised): from 25 s (bands at 109 k-points) to 78 s (bands at 721 k-points) on 16 vCPUs (AMD EPYC), summing to 9.0 min.", "BoltzTraP2, band interpolation and Boltzmann transport, 4 runs (14 atoms): from 5 s (14 bands, 109 irreducible k-points) to 22 s (15 bands, 2,162 irreducible k-points) on 4 vCPUs (Intel Xeon), summing to 39 s.", "Together these used 2.5 vCPU-hours."]}}